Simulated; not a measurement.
{"formula": "La4PtSe3", "space_group": "Cmmm", "property": "relaxed structure and formation energy", "method": {"name": "r²SCAN+rVV10", "program": "dft", "known_error": "On compounds with a large volume per atom in our tests, it missed measured formation enthalpies by 0.06 eV per atom and volumes by 1.7% on average. Its competing phases and elements may have used any of our builds. Put on one zero, their energies agreed within 0.13 meV per atom in nine of ten, but about one magnetic run in fifty ended in another state."}, "notes": ["A learned potential took the relaxation's first steps, and DFT finished it. No distortion of lower symmetry was looked for, except any that an order of spins or orbitals brings, so the crystal may be unstable against one.", "The values with spin–orbit coupling rest on a further run, with no atom moved. All the others leave it out.", "The hull is built from a list of measured and predicted phases of these elements, in the same method. Most of those were relaxed by a learned potential and then loosely by DFT, which in a few left the potential's cell as it was.", "In our tests the cohesive energies of 22 transition metals missed by 0.4 eV per atom on average, and a compound carries its elements' errors in proportion.", "The states at the Fermi level are averaged over about 0.1 eV.", "A label such as La1 counts that element's sites, in the structure's order.", "The formation energy is relative to double hcp La, fcc Pt and trigonal Se.", "Our list of phases has no other structure of this formula, so none was compared."], "values": {"formation_energy_eV_per_atom": -1.989, "energy_above_hull_meV_per_atom": 26, "cohesive_energy_eV_per_atom": 5.88, "band_gap_eV": 0.0, "states_at_fermi_level_per_eV_per_atom": 0.59, "unenhanced_sommerfeld_coefficient_mJ_per_K2_per_mol_of_atoms": 1.4, "density_g_per_cm3": 7.26, "volume_Å3_per_atom": 28.25, "magnetic_order": "none", "formation_energy_with_spin_orbit_eV_per_atom": -1.982, "band_gap_with_spin_orbit_eV": 0.0, "states_at_fermi_level_with_spin_orbit_per_eV_per_atom": 0.62, "dimensions_of_bonding": 3, "is_polar": false, "nearest_neighbours_Å": {"La–Pt": 2.92, "La–Se": 3.02}, "neighbours": {"La1": "2 Pt at 2.92 Å and 4 Se (2 at 3.09 and 2 at 3.13 Å)", "La2": "5 Se (4 at 3.02 and 1 at 3.07 Å) and 1 Pt at 3.11 Å", "Pt": "6 La (4 at 2.92 and 2 at 3.11 Å) [octahedron]", "Se1": "6 La (2 at 3.07 and 4 at 3.13 Å)", "Se2": "6 La (4 at 3.02 and 2 at 3.09 Å)"}, "lowest_mixture_of_other_formulas": [{"formula": "LaSe", "space_group": "Fm-3m", "share_of_atoms": 0.75, "formation_energy_eV_per_atom": -2.274, "structure_is_from": "the Materials Project"}, {"formula": "LaPt", "space_group": "Cmcm", "share_of_atoms": 0.25, "formation_energy_eV_per_atom": -1.237, "structure_is_from": "the Materials Project"}], "energy_above_that_mixture_meV_per_atom": 26}, "structure": {"cell": {"a": 8.662, "b": 12.361, "c": 4.222}, "sites": [["La", "4g", 0.2671, 0, 0], ["La", "4j", 0, 0.2487, 0.5], ["Pt", "2c", 0.5, 0, 0.5], ["Se", "2d", 0, 0, 0.5], ["Se", "4e", 0.25, 0.25, 0]], "relaxed_in": "r²SCAN+rVV10", "before_relaxation": {"source": "a calculated one from the Alexandria database", "space_group": "Cmmm", "cell": {"a": 8.71, "b": 12.349, "c": 4.243}, "sites": [["La", "4g", 0.2638, 0, 0], ["La", "4j", 0, 0.2491, 0.5], ["Pt", "2c", 0.5, 0, 0.5], ["Se", "2d", 0, 0, 0.5], ["Se", "4e", 0.25, 0.25, 0]]}}, "notes_on_the_results": {"notes": ["Through its 4 Se, La1 shares edges with 5 La, and corners with 10 La (La–Se–La 85 to 180°). Through its 5 Se, La2 shares edges with 8 La, and corners with 9 La (La–Se–La 88 to 180°). That count leaves out Pt.", "The relaxed crystal is itself among the listed phases, one from Alexandria.", "No lower state came from starting with parallel or opposed spins. The first, coarse run had moments, which died in the relaxation."]}, "run_times": {"relaxation_and_ground_state": ["The learned potential PET-MAD, first guess at the structure, which DFT may not use (8 atoms): 9 s on 4 vCPUs (Intel Xeon).", "r²SCAN+rVV10 single point, 11 runs: from 7 s (8 atoms, 54 k-points, spin-polarised) to 1.9 min (16 atoms, 72 k-points, spin-polarised, light settings) on 4 vCPUs, summing to 5.9 min.", "r²SCAN+rVV10 relaxation, 2 runs (8 atoms): 37 s (384 k-points, 4 steps) and 1.8 min (180 k-points, spin-polarised, 6 steps) on 4 vCPUs (Intel Xeon).", "r²SCAN+rVV10 single point with band energies (8 atoms, 224 k-points, bands at 168 k-points): 3 s on one H100 GPU.", "r²SCAN+rVV10 single point with density of states (8 atoms, 105 k-points, 840-point k-mesh for the density of states): 32 s on 4 vCPUs (Intel Xeon Platinum 8175M).", "r²SCAN+rVV10+SOC single point with density of states (8 atoms, 105 k-points, 840-point k-mesh for the density of states): 34 s on 16 vCPUs (AMD EPYC).", "Together these used 45 vCPU-minutes and 3 s of an H100."]}}